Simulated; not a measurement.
{"formula": "Na2MoBr6", "space_group": "R-3", "property": "lattice thermal conductivity", "of": {"temperature_K": 600}, "method": {"name": "the phonons' Boltzmann equation with three-phonon, four-phonon and isotope scattering but none by spins, and wave-like tunnelling between branches, on forces from r²SCAN+U+rVV10", "program": "The DFT code, phono3py 4.13 and FourPhonon 1.3, with our own scripts for the force constants", "known_error": "Our test against measurement left out runs that failed such a check."}, "notes": ["The crystal is taken as perfectly ordered, and any mixing of its elements on one kind of site, as in a solid solution, would usually lower the conductivity, and greatly if their masses differ widely.", "The forces are those of the ferromagnetic state that was calculated, at 0 K. Heat that the spins carry is left out, and so is their scattering of phonons. That scattering would lower the lattice's part, above all where the spins are disordered. In our test at 300 K, MnF₂, MnO and MnTe, and NiO and Fe₂O₃ with a U, came out at 0.7 to 1.4 times their measured conductivities, but Cr₂O₃ at 3.4 times.", "Wavevectors q are in the reciprocal axes of the conventional cell.", "The remaining notes are on the crystal's structure and ground state.", "r²SCAN+U+rVV10 can choose the wrong magnetic order, or give one to a crystal that really has none."], "caution": "Some of these results are doubtful; see the notes after them.", "structure": {"cell": {"a": 7.049, "c": 17.986}, "sites": [["Na", "6c", 0, 0, 0.3194], ["Mo", "3a", 0, 0, 0], ["Br", "18f", 0.0255, 0.3078, 0.0833]], "relaxed_in": "r²SCAN+U+rVV10 (U = 2.7 eV on Mo)", "starting_structure": "a calculated one, made by putting other elements into a structure from the Materials Project or the Crystallography Open Database and relaxing it with the learned potential PET-OMat"}, "values": {"conductivity_W_per_m_K": null}, "ground_state": {"method": "r²SCAN+U+rVV10", "program": "dft", "energy_above_hull_meV_per_atom": 49, "magnetic_order": "ferromagnetic"}, "notes_on_the_results": {"notes": ["Those differ slightly, which adds to the error of any difference between the runs, and can by itself fail a check.", "The conductivity isn't settled, since the fitted force constants miss the cubic forces by 25.5%, where the limit is 25%. That is a failure of the fit, which in a magnet or a metal can come of the electrons changing their state as the atoms move.", "In displacements as large as thermal motion's at 600 K the cubic forces are 35.9% of the harmonic ones, and we trust force constants of the lattice at rest only up to 30%. Its phonons' widths are on average 18.0% of their frequencies, counting none as over 100%, where we trust this perturbation theory only up to 8%. Much of the heat would pass by tunnelling between modes, which this method overestimates in a crystal of weakly bound layers, chains or molecules. The solution itself came to 0.39 W/(m K), as a mean over directions. That and the figures below may be far off, and count as no values. In our tests, crystals that were too anharmonic mostly came out at 0.4 to 0.9 times their measured conductivities, but CuI at 4 times. The force constants were fitted to the forces in 158 randomly displaced supercells, with Born charges found by perturbation theory with PBEsol+U, on the crystal as relaxed in that, with a U of 4.38 eV on Mo.", "By direction, the solution came to 0.47 W/(m K) in the plane of a and b, and 0.24 along c. The lowest isn't settled, since much of it is tunnelling between modes, which this method overestimates across weakly bound layers or chains.", "The heat capacity is 1.43 MJ/(m³ K). In displacements as large as classical thermal motion's, the cubic forces are 36% of the harmonic ones. The strongest bonds set that figure, which says little of a loosely held atom. Over all the modes, most of which carry little heat, the phonons' widths are on average 18.0% of their frequencies. Four-phonon collisions make 25% of the scattering of those that carry the heat.", "Half of the heat is carried by phonons below 27 cm⁻¹, and nine tenths below 96, in a spectrum that reaches 260 and whose widest gap runs from 192 to 218. Half is carried by free paths of over 2.7 nm, in modes that hold 1.4% of the heat capacity. Half is carried by phonons that are faster than 1.3 km/s, and half by those that live longer than 2.2 ps. These medians follow whichever modes still carry the heat, so more scattering can raise them.", "By frequency, in steps of 20 cm⁻¹ from zero, the shares of the heat are 38, 30, 13, 5, 4, 3 and 1%, with 5% above 140. By branch, counted from the lowest at each wavevector, the first 6 carry 20, 23, 27, 9, 3 and 2%, and the other 21 together 18%.", "These are the 8 modes with the largest shares of the heat on this mesh of 1,089 wavevectors, each with its number of equivalent wavevectors, its frequency, speed and lifetime, and their joint share: branch 3 at q = (1/11, 0, 0), ×6, 14 cm⁻¹, 2.8 km/s, 13 ps, 7.3%; branch 2 at q = (1/11, 0, 0), ×6, 7 cm⁻¹, 1.5 km/s, 17 ps, 2.9%; branch 1 at q = (1/11, 0, 0), ×6, 5 cm⁻¹, 1.1 km/s, 25 ps, 2.3%; branch 3 at q = (1/11, 0, 1/3), ×6, 18 cm⁻¹, 2.3 km/s, 4.8 ps, 1.9%; branch 3 at q = (0, 1/11, 1/3), ×6, 18 cm⁻¹, 2.3 km/s, 4.3 ps, 1.8%; branch 3 at q = (1/11, 1/11, 0), ×6, 24 cm⁻¹, 2.7 km/s, 4.1 ps, 1.8%; branch 1 at q = (0, 1/11, 1/3), ×6, 10 cm⁻¹, 1.5 km/s, 9.6 ps, 1.7%; branch 2 at q = (0, 1/11, 1/3), ×6, 12 cm⁻¹, 1.4 km/s, 10 ps, 1.6%. The modes nearest Γ also stand for the longer waves that the mesh misses, so their shares, and those of the lowest frequencies, depend on the mesh. The four-phonon rates are sampled at random, so the lifetime and share of a mode that is scattered mostly that way can be far off.", "It would be 19% higher without four-phonon scattering, the same with one isotope of each element, and the same by relaxation times, which treat every collision as resisting the flow. Tunnelling between modes gives 51% of it, or 0.20 W/(m K), which is left out of the shares of the heat above. Our own correction for the longest sound waves, which phono3py's mesh samples poorly, gives 5% of the conductivity. In grains of 100 nm, whose walls scatter every phonon, it is 0.38 W/(m K), or 97% as much. That includes 0.20 W/(m K) of tunnelling, which was calculated again with the walls' scattering added to the modes' widths. Of the heat in those grains, tunnelling aside, half is carried below 28 cm⁻¹ and nine tenths below 99, and the lowest three branches carry 67%. Tunnelling isn't calculated again for the mean values without four-phonon scattering and with one isotope of each element, but is held at 0.20 W/(m K).", "By the fitted force constants, the lowest optical mode at Γ is 34 cm⁻¹, with 79% of its kinetic energy on Br and 21% on Na; and the lowest mode of the waves that double the cell, at q = (0, 0, 3/2), is 25 cm⁻¹, moving the atoms mostly perpendicular to c, with 77% of its kinetic energy on Br, 12% on Na and 11% on Mo. Under 40 cm⁻¹ the fit can be off by tens of cm⁻¹, and can hide a weak instability. A mode can be low because its atoms are heavy, so these shares needn't show which atom is held most loosely.", "At 600 K its phonons are strongly damped. Heat then also shifts their frequencies, which is left out, and can change the value by a third or more.", "A separate calculation of its harmonic spectrum, by frozen waves, found no imaginary mode at its own wavevectors.", "The remaining notes are on the crystal's structure and ground state.", "Another structure of this formula, one from Alexandria in space group P2_1/c, lies 13 meV per atom below the crystal.", "The gap in r²SCAN+U+rVV10 may be too narrow, but a U on Mo or W can also open a gap in a crystal that is really a metal."]}, "run_times": {"this_property": ["Drawing of randomly displaced supercells: 1 s on 4 vCPUs (AMD EPYC).", "r²SCAN+U+rVV10 single point, 161 runs (spin-polarised): from 22 s (27 atoms, 9 k-points) to 9.2 min (36 atoms, 12 k-points) on 16 vCPUs (Intel Xeon), summing to 4.3 h.", "r²SCAN+U+rVV10 single point (36 atoms, 9 k-points, spin-polarised): 24 min on 16 vCPUs (Intel Xeon).", "PBEsol+U single point, 5 runs (9 atoms, spin-polarised): from 5 s (25 k-points, light settings) to 22 s (50 k-points) on 4 vCPUs (Intel Xeon), summing to 60 s.", "PBEsol+U search for the lowest filling of the orbitals, 2 runs (9 atoms, 2×2×2 k-mesh, spin-polarised, light settings): 5 to 17 s each on 4 vCPUs (Intel Xeon).", "PBEsol+U relaxation (9 atoms, 4×4×4 k-mesh, spin-polarised, 7 steps): 28 s on 4 vCPUs (Intel Xeon).", "PBEsol+U relaxation (9 atoms, 162 k-points, spin-polarised, 2 steps): 12 s on 16 vCPUs (Intel Xeon).", "PBEsol+U single point with band energies (9 atoms, 162 k-points, bands at 89 k-points, spin-polarised): 16 s on 16 vCPUs (Intel Xeon).", "PBEsol+U single point with band energies (9 atoms, 162 k-points, bands at 22 k-points, spin-polarised): 19 s on 4 vCPUs (Intel Xeon).", "PBEsol+U DFPT permittivity and Born charges with their ground state (9 atoms, 98 k-points, further k-points of its own for the field's response, spin-polarised): 89 s on 16 vCPUs (Intel Xeon).", "phono3py and FourPhonon, phonon Boltzmann transport with three-phonon scattering and randomly sampled four-phonon processes, after a fit of force constants to given forces (9 atoms, 1,089 three-phonon q-points): 2.8 min on 16 vCPUs (AMD EPYC).", "Together these used 76 vCPU-hours."]}}